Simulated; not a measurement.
{"formula": "Ni2RhSn4", "space_group": "R-3m", "property": "Bader charges", "method": {"name": "r²SCAN, with Bader's analysis of the density", "program": "our DFT code", "known_error": "In our tests on over 100 crystals, our DFT code's and VASP's mean charges of an element differed by 0.01 e in the median, and by about 0.3 e at most, in perchlorates, where our DFT code's match a calculation with all the electrons."}, "notes": ["Sites are numbered by element in the order of the structure's list, and are given only where an element's atoms differ by 0.05 e or more.", "A Bader charge is not an oxidation state: in a salt it's usually smaller, and in an alloy it also counts how the atoms share the space.", "Our own script averages the atoms' charges, and gives any maximum of the density on a bond between two like atoms of a non-metal or metalloid to those atoms.", "Electrons between the atoms, as in an electride, count as an atom's unless the density has a maximum there.", "The values leave out spin–orbit coupling."], "values": {"mean_charges_e": {"Ni": -0.46, "Rh": -0.76, "Sn": 0.42}, "charges_of_unlike_sites_e": {"Sn1": 0.29, "Sn2": 0.55}, "mean_basin_volumes_Å3": {"Ni": 14.6, "Rh": 19.8, "Sn": 20.7}}, "structure": {"cell": {"a": 4.095, "c": 27.221}, "sites": [["Ni", "6c", 0, 0, 0.0976], ["Rh", "3a", 0, 0, 0], ["Sn", "6c", 0, 0, 0.2001], ["Sn", "6c", 0, 0, 0.3814]], "relaxed_in": "r²SCAN", "starting_structure": "a calculated one from the Alexandria database"}, "ground_state": {"method": "r²SCAN", "program": "our DFT code", "energy_above_hull_meV_per_atom": 52, "magnetic_order": "none"}, "run_times": {"this_property": ["Our DFT code, r²SCAN single point with Bader charges (7 atoms, 722 k-points): 26 s on 4 vCPUs (AMD EPYC)."]}}